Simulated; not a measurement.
{"formula": "Fe2Rh3", "space_group": "C2/m", "property": "Bader charges", "method": {"name": "r²SCAN, with Bader's analysis of the density", "program": "our DFT code", "known_error": "In our tests on over 100 crystals, our DFT code's and VASP's mean charges of an element differed by 0.01 e in the median, and by about 0.3 e at most, in perchlorates, where our DFT code's match a calculation with all the electrons."}, "notes": ["Sites are numbered by element in the order of the structure's list, and are given only where an element's atoms differ by 0.05 e or more.", "A Bader charge is not an oxidation state: in a salt it's usually smaller, and in an alloy it also counts how the atoms share the space.", "Our own script averages the atoms' charges, and gives any maximum of the density on a bond between two like atoms of a non-metal or metalloid to those atoms.", "Electrons between the atoms, as in an electride, count as an atom's unless the density has a maximum there.", "The remaining notes are on the crystal's structure and ground state.", "r²SCAN puts the magnetic metals Cr, Fe and Co too low in energy beside many of their compounds, so one that has been made can seem unstable, most of all where that element is among its competing phases.", "r²SCAN can give a metal moments that are too large, or that the real one lacks, and can choose the wrong order."], "structure": {"cell": {"a": 8.87, "b": 2.705, "c": 6.376, "beta": 119.22}, "sites": [["Fe", "4i", 0.4052, 0, 0.6053], ["Rh", "2a", 0, 0, 0], ["Rh", "4i", 0.2015, 0, 0.7861]], "relaxed_in": "r²SCAN", "starting_structure": "a calculated one from the Alexandria database"}, "values": {"mean_charges_e": {"Fe": 0.56, "Rh": -0.37}, "charges_of_unlike_sites_e": {"Rh1": -0.31, "Rh2": -0.41}, "mean_basin_volumes_Å3": {"Fe": 10.6, "Rh": 15.2}}, "ground_state": {"method": "r²SCAN", "program": "our DFT code", "energy_above_hull_meV_per_atom": 120, "magnetic_order": "antiferromagnetic"}, "run_times": {"this_property": ["Our DFT code, r²SCAN single point with Bader charges (10 atoms, 756 k-points, spin-polarised): 83 s on 16 vCPUs (Intel Xeon)."]}}